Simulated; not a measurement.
{"formula": "Hf3ZrRu2", "space_group": "P4/mmm", "property": "relaxed structure and formation energy", "method": {"name": "r²SCAN", "program": "dft", "known_error": "On alloys and other crystals with few anions or none in our tests, it missed measured formation enthalpies by 0.05 eV per atom and volumes by 1.5% on average. Its competing phases and elements may have used any of our builds. Put on one zero, their energies agreed within 0.13 meV per atom in nine of ten, but about one magnetic run in fifty ended in another state."}, "notes": ["A learned potential took the relaxation's first steps, and DFT finished it. No distortion of lower symmetry was looked for, except any that an order of spins or orbitals brings, so the crystal may be unstable against one.", "The values with spin–orbit coupling rest on a further run, with no atom moved. All the others leave it out.", "The hull is built from a list of measured and predicted phases of these elements, in the same method. Most of those were relaxed by a learned potential and then loosely by DFT, which in a few left the potential's cell as it was.", "In our tests the cohesive energies of 22 transition metals missed by 0.4 eV per atom on average, and a compound carries its elements' errors in proportion.", "The states at the Fermi level are averaged over about 0.1 eV.", "A label such as Hf1 counts that element's sites, in the structure's order.", "The formation energy is relative to hcp Hf, ω-Zr (lower in r²SCAN than its usual form) and hcp Ru.", "Our list of phases has no other structure of this formula, so none was compared."], "structure": {"cell": {"a": 3.239, "c": 10.686}, "sites": [["Hf", "1a", 0, 0, 0], ["Hf", "2g", 0, 0, 0.3012], ["Zr", "1d", 0.5, 0.5, 0.5], ["Ru", "2h", 0.5, 0.5, 0.151]], "relaxed_in": "r²SCAN", "before_relaxation": {"source": "a calculated one from the Alexandria database", "space_group": "P4/mmm", "cell": {"a": 3.25, "c": 10.705}, "sites": [["Hf", "1a", 0, 0, 0], ["Hf", "2g", 0, 0, 0.302], ["Zr", "1d", 0.5, 0.5, 0.5], ["Ru", "2h", 0.5, 0.5, 0.1512]]}}, "values": {"formation_energy_eV_per_atom": -0.543, "energy_above_hull_meV_per_atom": 41, "cohesive_energy_eV_per_atom": 6.77, "band_gap_eV": 0.0, "states_at_fermi_level_per_eV_per_atom": 0.57, "unenhanced_sommerfeld_coefficient_mJ_per_K2_per_mol_of_atoms": 1.34, "density_g_per_cm3": 12.27, "volume_Å3_per_atom": 18.69, "magnetic_order": "none", "formation_energy_with_spin_orbit_eV_per_atom": -0.55, "band_gap_with_spin_orbit_eV": 0.0, "states_at_fermi_level_with_spin_orbit_per_eV_per_atom": 0.6, "dimensions_of_bonding": 3, "is_polar": false, "nearest_neighbours_Å": {"Hf–Ru": 2.8, "Hf–Zr": 3.12}, "neighbours": {"Hf1": "8 Ru at 2.80 Å and 6 Hf (2 at 3.22 and 4 at 3.24 Å)", "Hf2": "4 Ru at 2.80 Å, 4 Zr at 3.12 Å and 5 Hf (1 at 3.22 and 4 at 3.24 Å)", "Zr": "8 Hf at 3.12 Å and 4 Zr at 3.24 Å [cuboctahedron]", "Ru": "8 Hf at 2.80 Å and 5 Ru (1 at 3.23 and 4 at 3.24 Å)"}, "shortest_distances_of_other_pairs_Å": {"Zr–Ru": 3.73}, "lowest_mixture_of_other_formulas": [{"formula": "HfRu", "space_group": "Pm-3m", "share_of_atoms": 0.667, "formation_energy_eV_per_atom": -0.864, "structure_is_from": "the Materials Project"}, {"formula": "HfZr2", "space_group": "P6/mmm", "share_of_atoms": 0.25, "formation_energy_eV_per_atom": -0.03, "structure_is_from": "OQMD"}, {"formula": "Hf", "share_of_atoms": 0.083}], "energy_above_that_mixture_meV_per_atom": 41}, "notes_on_the_results": {"notes": ["No lower state came from starting with parallel or opposed spins."]}, "run_times": {"relaxation_and_ground_state": ["The learned potential PET-MAD, first guess at the structure, which DFT may not use (6 atoms): 15 s on 4 vCPUs (AMD EPYC).", "r²SCAN single point, 10 runs: from 9 s (6 atoms, 288 k-points, light settings) to 32 s (12 atoms, 144 k-points, spin-polarised, light settings) on 4 vCPUs (AMD EPYC), summing to 2.8 min.", "r²SCAN relaxation (6 atoms, 324 k-points, 5 steps): 15 s on 4 vCPUs (AMD EPYC).", "r²SCAN single point with band energies (6 atoms, 392 k-points, bands at 196 k-points): 19 s on 4 vCPUs (AMD EPYC).", "r²SCAN single point with density of states (6 atoms, 243 k-points, 1,944-point k-mesh for the density of states): 14 s on 4 vCPUs (AMD EPYC).", "r²SCAN+SOC single point with density of states (6 atoms, 243 k-points, 1,944-point k-mesh for the density of states): 19 s on 16 vCPUs (AMD EPYC).", "Together these used 21 vCPU-minutes."]}}